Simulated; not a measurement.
{"formula": "Ti5AgGa3", "space_group": "P6_3/mcm", "property": "magnetic ground state among collinear orders", "method": {"name": "r²SCAN", "program": "dft", "known_error": "On metals with no moment on V to Ni or in an f shell in our tests, it told rightly whether a magnet has a net moment or is an antiferromagnet in 4 of 7, gave moments to 7 of 18 that have no magnetic order, and made weak magnets' moments several times too large. Its competing phases and elements may have used any of our builds. Put on one zero, their energies agreed within 0.13 meV per atom in nine of ten, but about one magnetic run in fifty ended in another state."}, "notes": ["The moments are spins alone, and a site's is that within a sphere whose radius is about 0.4 of its atom's shortest bond.", "A label such as Ti1 counts that element's sites, in the structure's order.", "r²SCAN can give a metal moments that are too large, or that the real one lacks, and can choose the wrong order."], "caution": "Some of these results are doubtful; see the notes after them.", "values": {"magnetic_order": "ferromagnetic", "kind_of_order_is_decided_in_this_method": true, "net_moment_μB_per_formula_unit": 1.4, "magnetisation_T": 0.11, "site_moments_μB": {"Ti1": [0.76, -0.03], "Ti2": 0.12}, "spin_polarisation_at_fermi_level_percent": -16}, "structure": {"cell": {"a": 7.868, "c": 5.419}, "sites": [["Ti", "4d", "1/3", "2/3", 0], ["Ti", "6g", 0.3243, 0, 0.25], ["Ag", "2b", 0, 0, 0], ["Ga", "6g", 0.6526, 0, 0.25]], "relaxed_in": "r²SCAN", "starting_structure": "a calculated one from the Alexandria database"}, "ground_state": {"method": "r²SCAN", "program": "dft", "energy_above_hull_meV_per_atom": 71}, "notes_on_the_results": {"notes": ["By their coarse meshes of k-points, the list's energies can be several meV off.", "The polarisation is averaged over about 0.1 eV, and is negative since it favours the minority spin.", "This is the lowest state found from 14 collinear starts. The list's distances and energies, per magnetic atom, are from rougher runs with fewer k-points, on the structure relaxed from parallel spins. With the two compared states relaxed and with the full k-points, the best other state (spins opposed in none of the Ti1–Ti1 pairs at 2.70 Å and all at 4.54 Å) lies 7.1 meV per magnetic atom higher. The list leaves out further states, from −0.8 up. The atoms that count as magnetic here are 1/5 of the Ti.", "In its magnetic order, a distortion shifts atoms by up to 0.02 Å, which is averaged out in the structure that is given."]}}